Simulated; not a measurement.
{"formula": "BaIrF6", "space_group": "R-3m", "property": "magnetic ground state among collinear orders", "method": {"name": "r²SCAN", "program": "The DFT code, and the DFT code for spin–orbit coupling, in r²SCAN's locally collinear form", "known_error": "On insulators without a U in our tests, it told rightly whether a magnet has a net moment or is an antiferromagnet in 124 of 135, missed measured ordered moments by 0.4 μB on average, and gave an order to 9 of 22 that really have none. Its competing phases and elements may have used one too. Put on one zero, their energies agreed within 0.13 meV per atom in nine of ten, but about one magnetic run in fifty ended in another state."}, "notes": ["The moments are spins alone, and a site's is that within a sphere whose radius is about 0.4 of its atom's shortest bond. That holds only a third to three quarters of a 4d or 5d ion's spin.", "The values with spin–orbit coupling rest on a further run, with no atom moved and the spins started along c. All the others leave it out.", "The magnetic orders were compared without spin–orbit coupling, which is strong on Ir, and can change which is lowest."], "caution": "Some of these results are doubtful; see the notes after them.", "values": {"magnetic_order": "ferromagnetic", "kind_of_order_is_decided_in_this_method": false, "net_moment_μB_per_formula_unit": 1.0, "magnetisation_T": 0.099, "site_moments_μB": {"Ir": 0.51, "F": [0.06, 0.0]}, "with_spin_orbit": {"sizes_of_spin_moments_μB": {"Ir": 0.06}, "net_spin_moment_μB_per_formula_unit": 0.11}, "without_it_on_the_same_k_points": {"sizes_of_spin_moments_μB": {"Ir": 0.52}, "net_spin_moment_μB_per_formula_unit": 1.0}, "list_of_orders": [{"order": "parallel spins", "energy_meV_per_magnetic_atom": 0}, {"order": "spins opposed in none of the Ir–Ir pairs at 4.83 Å and half at 5.02 Å", "energy_meV_per_magnetic_atom": 0.2}, {"order": "spins opposed in all of the Ir–Ir pairs at 4.83 Å and none at 5.02 Å", "energy_meV_per_magnetic_atom": 0.3}, {"order": "spins opposed in none of the Ir–Ir pairs at 4.83 Å and all at 5.02 Å", "energy_meV_per_magnetic_atom": 0.5}]}, "structure": {"cell": {"a": 7.487, "c": 7.287}, "sites": [["Ba", "3a", 0, 0, 0], ["Ir", "3b", 0, 0, 0.5], ["F", "18h", 0.1174, 0.8826, 0.666]], "relaxed_in": "r²SCAN", "starting_structure": "a calculated one from the Alexandria database"}, "ground_state": {"method": "r²SCAN", "program": "The DFT code, and the DFT code for spin–orbit coupling, in r²SCAN's locally collinear form", "energy_above_hull_meV_per_atom": 0}, "notes_on_the_results": {"notes": ["By their coarse meshes of k-points, the list's energies can be several meV off.", "The runs in the list of orders may have filled the orbitals otherwise than the ground state, in which case their energies don't measure only the coupling of its spins.", "The lowest orders that were compared lie within 1 meV per magnetic atom of each other, so in this method the crystal would order only below about 10 K, if at all, unless other pairs of spins couple more strongly.", "The magnetic order is undecided, since the lowest states are too close to rank with confidence. One of them has opposed spins and no net moment, and the values are for another.", "This is the lowest state found from 16 collinear starts. The list's distances and energies, per Ir, are from rougher runs with fewer k-points, on one structure close to the final one. With the two compared states relaxed and with the full k-points, the best other state lies 0.2 meV per Ir higher. In the rougher runs, an opposed order at +0.7 meV per Ir has a gap in r²SCAN that is 0.10 eV wider than parallel spins'. The list leaves out further states, from +0.7 up.", "Parallel spins gain 137 meV per Ir on leaving the crystal's symmetry, under which the electrons share a degenerate level's orbitals equally. That comes from filling some of those orbitals rather than others, together with the distortion, and mostly from the filling if the atoms hardly move.", "A distortion to a lower symmetry strains the crystal by up to 2.7% and shifts atoms by up to 0.01 Å, which is averaged out in the structure that is given. Before that averaging, Ir has 6 F (4 at 1.93 and 2 at 1.98 Å).", "Without a U, the gap in r²SCAN of a compound with moments on an open d shell can be several times too narrow.", "The two runs' gaps are 0.85 eV with the coupling and 0.57 eV without it, and the gap that is given adds that change to the ground state's own. The spins' common axis was held where it started, and another may be lower in energy.", "With spin–orbit coupling, Ir's spin density can point many ways within each atom, and r²SCAN has no unique form for that. The run with it takes the locally collinear form, which follows the spin's direction at each point. The gap and Ir's spin can depend strongly on that choice, and on the code. The projected form, which is the DFT code's default and takes only the spin along one axis, tends to give narrower gaps, and the multicollinear form wider ones. None is known to be the most accurate.", "The integral of the spin density's size, whatever its direction, is 1.07 μB per formula unit with the coupling and 1.08 without it."]}}